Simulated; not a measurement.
{"formula": "MnCo", "space_group": "Imma", "property": "electric field gradients and quadrupole couplings", "method": {"name": "r²SCAN", "program": "dft", "known_error": "In our tests on 74 crystals, none a known magnet or with a U, 83 quadrupole couplings lay typically 10% from the measured ones, but small ones can be far off, and in four salts with nearly degenerate d orbitals Fe's Mössbauer splittings were mostly 1.6 to 3 times too large."}, "notes": ["The gradients are for atoms at rest. Vzz is the tensor's principal value of largest size. A coupling is the size of eQVzz/h, for the isotope's tabulated quadrupole moment Q (Stone, IAEA, INDC(NDS)-0833, 2021).", "The gradients are those of the magnetic state, whose order, uneven filling of the orbitals or slight distortion can give a site a gradient or an asymmetry that the structure's symmetry forbids. Where it makes a site's atoms differ, the largest is given. An NQR line leaves out the hyperfine field of that order, which would split it.", "The remaining notes are on the crystal's structure and ground state.", "r²SCAN puts the magnetic metals Cr, Fe and Co too low in energy beside many of their compounds, so one that has been made can seem unstable, most of all where that element is among its competing phases.", "r²SCAN can give a metal moments that are too large, or that the real one lacks, and can choose the wrong order.", "r²SCAN's large moments on Mn made several metals' volumes over 5% too large in our tests."], "caution": "Some of these results are doubtful; see the notes after them.", "values": {"sites": {"Mn": {"Vzz_1e21_V_per_m2": -1.57, "asymmetry": 0.41, "isotope": "55Mn", "quadrupole_coupling_size_MHz": 12.6, "highest_NQR_line_MHz": 3.66}, "Co": {"Vzz_1e21_V_per_m2": 2.85, "asymmetry": 0.54, "Vzz_axis": "along c", "isotope": "59Co", "quadrupole_coupling_size_MHz": 29.0, "highest_NQR_line_MHz": 6.02}}}, "structure": {"cell": {"a": 2.883, "b": 4.098, "c": 8.394}, "sites": [["Mn", "4e", 0, 0.25, 0.1117], ["Co", "4e", 0, 0.25, 0.6374]], "relaxed_in": "r²SCAN", "starting_structure": "a calculated one from the Alexandria database"}, "ground_state": {"method": "r²SCAN", "program": "dft", "energy_above_hull_meV_per_atom": 90, "magnetic_order": "ferromagnetic"}, "notes_on_the_results": {"notes": ["By Löwdin's projections, Co's d orbitals hold 7.82 electrons, and dxy + dx²−y² − (dxz + dyz)/2 − dz² is +0.13, with z along the axis of Vzz. These counts move charge from anions to cations, so they compare only between sites with like neighbours, and to about 0.03 electron. A positive imbalance makes Vzz more positive, but uneven p orbitals, which aren't counted, often outweigh it.", "At Mn, a coarser mesh of k-points may change the gradient by up to a quarter, or by 0.04 × 10²¹ V/m² where it is small.", "The remaining notes are on the crystal's structure and ground state.", "The crystal's relaxation began in space group C2/m with 4 atoms in the primitive cell, and ended within 0.03 Å of the higher symmetry of space group Imma.", "Another structure of this formula, one from the Materials Project in space group Pm-3m, lies 20 meV per atom below the crystal."]}, "run_times": {"this_property": ["r²SCAN single point with electric field gradients, 2 runs (4 atoms, spin-polarised): 70 s (8,192 k-points) and 2.3 min (21,296 k-points) on 16 vCPUs (Intel Xeon).", "r²SCAN single point (4 atoms, 4,096 k-points, spin-polarised): 46 s on 16 vCPUs (Intel Xeon).", "Together these used 67 vCPU-minutes."]}}